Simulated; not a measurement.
{"formula": "Ta2RuPt", "space_group": "I4/mmm", "property": "Bader charges", "method": {"name": "r²SCAN, with Bader's analysis of the density", "program": "our DFT code", "known_error": "In our tests on over 100 crystals, our DFT code's and VASP's mean charges of an element differed by 0.01 e in the median, and by about 0.3 e at most, in perchlorates, where our DFT code's match a calculation with all the electrons."}, "notes": ["A Bader charge is not an oxidation state: in a salt it's usually smaller, and in an alloy it also counts how the atoms share the space.", "Our own script averages the atoms' charges, and gives any maximum of the density on a bond between two like atoms of a non-metal or metalloid to those atoms.", "Electrons between the atoms, as in an electride, count as an atom's unless the density has a maximum there.", "The values leave out spin–orbit coupling."], "values": {"mean_charges_e": {"Ta": 1.16, "Ru": -0.84, "Pt": -1.48}, "mean_basin_volumes_Å3": {"Ta": 13.5, "Ru": 17.2, "Pt": 19.5}}, "structure": {"cell": {"a": 4.066, "c": 7.705}, "sites": [["Ta", "4d", 0, 0.5, 0.25], ["Ru", "2a", 0, 0, 0], ["Pt", "2b", 0, 0, 0.5]], "relaxed_in": "r²SCAN", "starting_structure": "a calculated one from the Alexandria database"}, "ground_state": {"method": "r²SCAN", "program": "our DFT code", "energy_above_hull_meV_per_atom": 41, "magnetic_order": "none"}, "run_times": {"this_property": ["Our DFT code, r²SCAN single point with Bader charges (4 atoms, 3,456 k-points): 20 s on 4 vCPUs (AMD EPYC)."]}}